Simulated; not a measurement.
{"formula": "K4Ce3AgS8", "space_group": "R-3m", "property": "relaxed structure and formation energy", "method": {"name": "r²SCAN+rVV10", "program": "dft", "known_error": "On compounds with a large volume per atom in our tests, it missed measured formation enthalpies by 0.06 eV per atom and volumes by 1.7% on average. Its competing phases and elements may have used any of our builds. Put on one zero, their energies agreed within 0.13 meV per atom in nine of ten, but about one magnetic run in fifty ended in another state."}, "notes": ["A learned potential took the relaxation's first steps, and DFT finished it. No distortion of lower symmetry was looked for, except any that an order of spins or orbitals brings, so the crystal may be unstable against one.", "The hull is built from a list of measured and predicted phases of these elements, in the same method. Most of those were relaxed by a learned potential and then loosely by DFT, which in a few left the potential's cell as it was.", "In our tests the cohesive energies of 22 transition metals missed by 0.4 eV per atom on average, and a compound carries its elements' errors in proportion.", "The states at the Fermi level are averaged over about 0.1 eV.", "A label such as K1 counts that element's sites, in the structure's order.", "The formation energy is relative to bcc K, fcc Ag, fcc Ce and orthorhombic S₈.", "Our list of phases has no other structure of this formula, so none was compared.", "r²SCAN leaves the 4f electron of trivalent Ce at the Fermi level, which can make an insulator a metal. A partly filled 4f shell has several states in r²SCAN, and a calculation can end in one that is up to 0.1 eV per atom above the lowest.", "r²SCAN+rVV10 can give a metal moments that are too large, or that the real one lacks, and can choose the wrong order.", "The moment on Ce is the spin alone, without the orbital moment, which opposes the spin and is usually larger."], "caution": "Some of these results are doubtful; see the notes after them.", "values": {"formation_energy_eV_per_atom": -1.752, "energy_above_hull_meV_per_atom": 43, "cohesive_energy_eV_per_atom": 4.53, "band_gap_eV": 0.0, "states_at_fermi_level_per_eV_per_atom": 0.91, "unenhanced_sommerfeld_coefficient_mJ_per_K2_per_mol_of_atoms": 2.15, "density_g_per_cm3": 3.71, "volume_Å3_per_atom": 26.3, "magnetic_order": "ferromagnetic", "kind_of_order_is_decided_in_this_method": false, "net_moment_μB_per_formula_unit": 1.0, "dimensions_of_bonding": 3, "is_polar": false, "nearest_neighbours_Å": {"Ce–S": 2.76, "Ag–S": 2.86, "K–S": 3.13}, "neighbours": {"K1": "6 S at 3.13 Å [KS₆ octahedron, angles 78 to 102°]", "K2": "6 S (2 at 3.16 and 4 at 3.22 Å) [KS₆ octahedron, angles 80 to 100°]", "Ag": "6 S at 2.86 Å [AgS₆ octahedron, angles 85 to 95°]", "Ce": "6 S (4 at 2.76 and 2 at 2.81 Å) [CeS₆ octahedron, angles 85 to 95°]", "S1": "3 Ce at 2.81 Å and 3 K at 3.16 Å", "S2": "2 Ce at 2.76 Å, 1 Ag at 2.86 Å and 3 K (1 at 3.13 and 2 at 3.22 Å)"}, "lowest_mixture_of_other_formulas": [{"formula": "K2CeS3", "space_group": "C2/m", "share_of_atoms": 0.375, "formation_energy_eV_per_atom": -1.848, "structure_is_from": "Alexandria"}, {"formula": "KCeAgS3", "space_group": "Cmcm", "share_of_atoms": 0.375, "formation_energy_eV_per_atom": -1.509, "structure_is_by_analogy": true}, {"formula": "KCeS2", "space_group": "R-3m", "share_of_atoms": 0.25, "formation_energy_eV_per_atom": -2.144, "structure_is_from": "the Materials Project"}], "energy_above_that_mixture_meV_per_atom": 43}, "structure": {"cell": {"a": 8.187, "c": 21.75}, "sites": [["K", "3a", 0, 0, 0], ["K", "9e", 0.5, 0, 0], ["Ag", "3b", 0, 0, 0.5], ["Ce", "9d", 0.5, 0, 0.5], ["S", "6c", 0, 0, 0.2368], ["S", "18h", 0.1608, 0.8392, 0.0983]], "relaxed_in": "r²SCAN+rVV10", "before_relaxation": {"source": "a calculated one from the Alexandria database", "space_group": "R-3m", "cell": {"a": 8.281, "c": 21.956}, "sites": [["K", "3a", 0, 0, 0], ["K", "9e", 0.5, 0, 0], ["Ag", "3b", 0, 0, 0.5], ["Ce", "9d", 0.5, 0, 0.5], ["S", "6c", 0, 0, 0.2354], ["S", "18h", 0.1595, 0.8405, 0.0993]]}}, "notes_on_the_results": {"notes": ["Through its 6 S, Ag shares edges with 6 Ce. Through its 6 S, Ce shares edges with 2 Ag and 4 Ce. That count leaves out K.", "The magnetic order is undecided, since the lowest states are too close to rank with confidence.", "Any gap is under 0.05 eV. Its Fermi level lies less than 0.1 eV below a gap of about 0.4 eV, with 2 holes between them for every 16 atoms."]}, "run_times": {"relaxation_and_ground_state": ["The learned potential PET-MAD, first guess at the structure, which DFT may not use (16 atoms): 13 s on 4 vCPUs (AMD EPYC).", "r²SCAN+rVV10 single point (16 atoms, 3×3×3 k-mesh, spin-polarised): 21 s on 4 vCPUs (Intel Xeon).", "r²SCAN+rVV10 single point, 13 runs: from 8 s (16 atoms, 5×5×5 k-mesh, light settings) to 24 min (64 atoms, 128 k-points, spin-polarised) on 16 vCPUs, summing to 45 min.", "r²SCAN+rVV10 relaxation (16 atoms, 98 k-points, spin-polarised, 5 steps): 3.2 min on 16 vCPUs (Intel Xeon).", "r²SCAN+rVV10 single point (32 atoms, 64 k-points, spin-polarised, light settings): 60 s on 16 vCPUs (Intel Xeon).", "r²SCAN+rVV10 relaxation, 3 runs (spin-polarised): from 3.0 min (16 atoms, 8×8×8 k-mesh, 4 steps) to 23 min (64 atoms, 128 k-points, 5 steps) on 16 vCPUs (Intel Xeon), summing to 46 min.", "r²SCAN+rVV10 single point with band energies, 2 runs (16 atoms, 8×8×8 k-mesh, spin-polarised): 61 s (bands at 9 k-points) and 89 s (bands at 65 k-points) on 16 vCPUs (Intel Xeon).", "Together these used 26 vCPU-hours."]}}